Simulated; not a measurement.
{"formula": "Ti6Sb2N", "space_group": "P-3m1", "property": "plasma frequency and Fermi velocity", "method": {"name": "r²SCAN", "program": "The DFT code and BoltzTraP2 26.3.1", "known_error": "In our tests on 28 metals, its plasma frequencies missed the measured ones by 13% in the median and were mostly too high, most of all in the magnets Fe and FeSn, at 1.7 and 2.6 times the measured."}, "notes": ["BoltzTraP2 interpolated the bands from 188 irreducible k-points. The sums over the Fermi surface are at 300 K, without spin–orbit coupling. The plasma frequency is Drude's, unscreened. All electrons are taken to have one mean free path λ, which isn't calculated. Correlations that make electrons heavier are left out.", "These are the figures of the magnetic order that is given, and can change much with that order."], "caution": "The crystal's structure or ground state is in some doubt; see the notes after the results.", "values": {"plasma_frequency_eV": 2.46, "rms_fermi_velocity_1e5_m_per_s": 1.96, "resistivity_times_mean_free_path_1e-16_ohm_m2": 17.1, "lowest_plasma_frequency_eV": 2.4, "highest_plasma_frequency_eV": 2.56, "resistivity_times_mean_free_path_along_best_axis_1e-16_ohm_m2": 16.5, "resistivity_times_mean_free_path_along_worst_axis_1e-16_ohm_m2": 17.4, "spin_polarisation_of_current_percent": 2}, "structure": {"cell": {"a": 5.873, "c": 4.814}, "sites": [["Ti", "6i", 0.1624, 0.8376, 0.2595], ["Sb", "2d", "1/3", "2/3", 0.752], ["N", "1a", 0, 0, 0]], "relaxed_in": "r²SCAN", "starting_structure": "a calculated one from the Alexandria database"}, "ground_state": {"method": "r²SCAN", "program": "dft", "energy_above_hull_meV_per_atom": 43, "magnetic_order": "ferromagnetic", "kind_of_order_is_decided_in_this_method": false}, "notes_on_the_results": {"notes": ["The plasma frequency is 2.40 eV in the ab plane and 2.56 along c, with a root mean square of 2.46.", "The resistivity times λ is 17.4 × 10⁻¹⁶ Ω m² in the ab plane and 16.5 along c, with a harmonic mean of 17.1.", "The mean plasma frequency is 1.76 eV for the majority spin and 1.72 eV for the minority spin, which add in squares. In these sums the two spins have 0.44 and 0.52 states per eV and atom, with root-mean-square velocities of 2.08 and 1.86 × 10⁵ m/s. With one relaxation time, the current's spin polarisation is 2%, in favour of the majority spin.", "The remaining notes are on the crystal's structure and ground state.", "The magnetic order is undecided, since the lowest states are too close to rank with confidence. DFT often gives a metal weak moments that the real one lacks, so this one's may not be real."]}, "run_times": {"this_property": ["r²SCAN single point with band energies, 3 runs (9 atoms, 750 k-points, spin-polarised): from 14 s (bands at 69 k-points) to 31 s (bands at 320 k-points) on 16 vCPUs (AMD EPYC), summing to 65 s.", "BoltzTraP2, band interpolation and Boltzmann transport, 2 runs (9 atoms): 6 s (12 bands, 69 irreducible k-points) and 6 s (14 bands, 188 irreducible k-points) on 4 vCPUs (AMD EPYC).", "Together these used 18 vCPU-minutes."]}}